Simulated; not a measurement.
{"formula": "Y2Ru5InB2", "space_group": "P4/mbm", "property": "Bader charges", "method": {"name": "r²SCAN, with Bader's analysis of the density", "program": "our DFT code", "known_error": "In our tests on over 100 crystals, our DFT code's and VASP's mean charges of an element differed by 0.01 e in the median, and by about 0.3 e at most, in perchlorates, where our DFT code's match a calculation with all the electrons."}, "notes": ["Sites are numbered by element in the order of the structure's list, and are given only where an element's atoms differ by 0.05 e or more.", "A Bader charge is not an oxidation state: in a salt it's usually smaller, and in an alloy it also counts how the atoms share the space.", "Our own script averages the atoms' charges, and gives any maximum of the density on a bond between two like atoms of a non-metal or metalloid to those atoms.", "Electrons between the atoms, as in an electride, count as an atom's unless the density has a maximum there."], "values": {"mean_charges_e": {"Y": 1.64, "Ru": -0.55, "In": 0.2, "B": -0.36}, "charges_of_unlike_sites_e": {"Ru1": -0.37, "Ru2": -0.6}, "mean_basin_volumes_Å3": {"Y": 13.2, "Ru": 17.5, "In": 16.9, "B": 8.2}}, "structure": {"cell": {"a": 9.695, "c": 3.134}, "sites": [["Y", "4g", 0.1765, 0.6765, 0], ["Ru", "2c", 0, 0.5, 0.5], ["Ru", "8j", 0.0701, 0.2264, 0.5], ["In", "2a", 0, 0, 0], ["B", "4g", 0.3785, 0.8785, 0]], "relaxed_in": "r²SCAN", "starting_structure": "a calculated one from the Alexandria database"}, "ground_state": {"method": "r²SCAN", "program": "our DFT code", "energy_above_hull_meV_per_atom": 21, "magnetic_order": "none"}, "run_times": {"this_property": ["Our DFT code, r²SCAN single point with Bader charges (20 atoms, 288 k-points): 24 s on 16 vCPUs (Intel Xeon)."]}}